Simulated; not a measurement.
{"formula": "C24H28N2O6", "space_group": "P-1", "property": "electric field gradients and quadrupole couplings", "method": {"name": "r²SCAN+rVV10", "program": "dft", "known_error": "In our tests on 74 crystals, 83 quadrupole couplings of various elements lay typically 10% from the measured ones, and within 25% four times in five, though small ones can be far off."}, "notes": ["The gradients are for atoms at rest. Vzz is the tensor's principal value of largest size. A coupling is the size of eQVzz/h, for the isotope's tabulated quadrupole moment Q (Stone, IAEA, INDC(NDS)-0833, 2021). A site's number counts its element's sites in the structure's order.", "Our tests had no ²H, and no ¹⁴N in a molecule. Where water or a CH₃, NH₃ or NH₄ group turns, a measured coupling is an average, and can be far smaller.", "The remaining notes are on the crystal's structure and ground state.", "In a crystal of molecules, the gap in r²SCAN+rVV10 was typically 35 to 45% narrower than by G₀W₀ in our tests."], "caution": "Some of these results are doubtful; see the notes after them.", "structure": {"cell": {"a": 6.955, "b": 8.921, "c": 9.351, "alpha": 100.52, "beta": 101.96, "gamma": 107.99}, "sites": [["C", "2i", 0.0477, 0.4841, 0.1482], ["C", "2i", 0.125, 0.6345, 0.9638], ["C", "2i", 0.1727, 0.618, 0.1107], ["C", "2i", 0.1877, 0.8839, 0.5942], ["C", "2i", 0.2303, 0.1338, 0.7786], ["C", "2i", 0.2405, 0.0643, 0.635], ["C", "2i", 0.2747, 0.2995, 0.8312], ["C", "2i", 0.2951, 0.1681, 0.5409], ["C", "2i", 0.33, 0.3999, 0.7374], ["C", "2i", 0.3398, 0.3356, 0.5936], ["C", "2i", 0.3458, 0.0918, 0.1563], ["C", "2i", 0.3653, 0.2026, 0.305], ["H", "2i", -0.0017, 0.3743, 0.3069], ["H", "2i", 0.1465, 0.6862, 0.4246], ["H", "2i", 0.1844, 0.0507, 0.8468], ["H", "2i", 0.1816, 0.0135, 0.1], ["H", "2i", 0.2223, 0.739, 0.9351], ["H", "2i", 0.2171, 0.8754, 0.3823], ["H", "2i", 0.2641, 0.3505, 0.9425], ["H", "2i", 0.2662, 0.2759, 0.2897], ["H", "2i", 0.3093, 0.7086, 0.1968], ["H", "2i", 0.363, 0.5299, 0.7761], ["H", "2i", 0.3767, 0.4147, 0.5206], ["H", "2i", 0.4038, 0.1657, 0.0826], ["H", "2i", 0.4394, 0.0149, 0.1724], ["H", "2i", 0.5288, 0.2839, 0.3612], ["O", "2i", 0.0967, 0.4761, 0.2951], ["O", "2i", 0.1445, 0.8067, 0.6892], ["O", "2i", 0.2975, 0.0994, 0.4001], ["N", "2i", 0.1914, 0.8099, 0.4582]], "relaxed_in": "r²SCAN+rVV10", "starting_structure": "a measured one from the Crystallography Open Database"}, "values": {"sites": {"C1": {"Vzz_1e21_V_per_m2": -3.28, "asymmetry": 0.3}, "C2": {"Vzz_1e21_V_per_m2": 2.05, "asymmetry": 0.17}, "C3": {"Vzz_1e21_V_per_m2": 2.1, "asymmetry": 0.2}, "C4": {"Vzz_1e21_V_per_m2": 3.5, "asymmetry": 0.32}, "C5": {"Vzz_1e21_V_per_m2": 3.42, "asymmetry": 0.19}, "C6": {"Vzz_1e21_V_per_m2": -1.33, "asymmetry": 0.94}, "C7": {"Vzz_1e21_V_per_m2": 2.58, "asymmetry": 0.08}, "C8": {"Vzz_1e21_V_per_m2": -3.43, "asymmetry": 0.11}, "C9": {"Vzz_1e21_V_per_m2": 3.34, "asymmetry": 0.14}, "C10": {"Vzz_1e21_V_per_m2": 1.93, "asymmetry": 0.38}, "C11": {"Vzz_1e21_V_per_m2": 0.65, "asymmetry": 0.3}, "C12": {"Vzz_1e21_V_per_m2": 4.82, "asymmetry": 0.12}, "H1": {"Vzz_1e21_V_per_m2": 2.8, "asymmetry": 0.17, "isotope": "2H", "quadrupole_coupling_size_MHz": 0.193, "highest_NQR_line_MHz": 0.153}, "H2": {"Vzz_1e21_V_per_m2": 3.23, "asymmetry": 0.16, "isotope": "2H", "quadrupole_coupling_size_MHz": 0.223, "highest_NQR_line_MHz": 0.176}, "H3": {"Vzz_1e21_V_per_m2": 2.88, "asymmetry": 0.03, "isotope": "2H", "quadrupole_coupling_size_MHz": 0.199, "highest_NQR_line_MHz": 0.151}, "H4": {"Vzz_1e21_V_per_m2": 2.8, "asymmetry": 0.03, "isotope": "2H", "quadrupole_coupling_size_MHz": 0.193, "highest_NQR_line_MHz": 0.146}, "H5": {"Vzz_1e21_V_per_m2": 2.85, "asymmetry": 0.07, "isotope": "2H", "quadrupole_coupling_size_MHz": 0.197, "highest_NQR_line_MHz": 0.151}, "H6": {"Vzz_1e21_V_per_m2": 3.52, "asymmetry": 0.17, "isotope": "2H", "quadrupole_coupling_size_MHz": 0.243, "highest_NQR_line_MHz": 0.193}, "H7": {"Vzz_1e21_V_per_m2": 2.87, "asymmetry": 0.07, "isotope": "2H", "quadrupole_coupling_size_MHz": 0.198, "highest_NQR_line_MHz": 0.152}, "H8": {"Vzz_1e21_V_per_m2": 2.61, "asymmetry": 0.07, "isotope": "2H", "quadrupole_coupling_size_MHz": 0.18, "highest_NQR_line_MHz": 0.138}, "H9": {"Vzz_1e21_V_per_m2": 2.89, "asymmetry": 0.07, "isotope": "2H", "quadrupole_coupling_size_MHz": 0.2, "highest_NQR_line_MHz": 0.153}, "H10": {"Vzz_1e21_V_per_m2": 2.89, "asymmetry": 0.05, "isotope": "2H", "quadrupole_coupling_size_MHz": 0.2, "highest_NQR_line_MHz": 0.153}, "H11": {"Vzz_1e21_V_per_m2": 2.94, "asymmetry": 0.09, "isotope": "2H", "quadrupole_coupling_size_MHz": 0.203, "highest_NQR_line_MHz": 0.157}, "H12": {"Vzz_1e21_V_per_m2": 2.82, "asymmetry": 0.03, "isotope": "2H", "quadrupole_coupling_size_MHz": 0.195, "highest_NQR_line_MHz": 0.147}, "H13": {"Vzz_1e21_V_per_m2": 2.8, "asymmetry": 0.03, "isotope": "2H", "quadrupole_coupling_size_MHz": 0.193, "highest_NQR_line_MHz": 0.147}, "H14": {"Vzz_1e21_V_per_m2": 2.64, "asymmetry": 0.08, "isotope": "2H", "quadrupole_coupling_size_MHz": 0.183, "highest_NQR_line_MHz": 0.141}, "O1": {"Vzz_1e21_V_per_m2": 14.8, "asymmetry": 0.69, "isotope": "17O", "quadrupole_coupling_size_MHz": 9.19, "highest_NQR_line_MHz": 2.56}, "O2": {"Vzz_1e21_V_per_m2": -13.3, "asymmetry": 0.67, "isotope": "17O", "quadrupole_coupling_size_MHz": 8.24, "highest_NQR_line_MHz": 2.3}, "O3": {"Vzz_1e21_V_per_m2": 17.0, "asymmetry": 0.65, "isotope": "17O", "quadrupole_coupling_size_MHz": 10.5, "highest_NQR_line_MHz": 2.94}, "N": {"Vzz_1e21_V_per_m2": -6.04, "asymmetry": 0.35, "Vzz_axis": "at 87° to the line to its nearest atom, an H", "isotope": "14N", "quadrupole_coupling_size_MHz": 2.99, "highest_NQR_line_MHz": 2.5}}}, "ground_state": {"method": "r²SCAN+rVV10", "program": "dft", "energy_above_hull_meV_per_atom": 159, "magnetic_order": "none"}, "notes_on_the_results": {"notes": ["By Löwdin's projections, N's p orbital along the axis of Vzz holds 1.62 electrons, and the two across it 1.30 each on average. These counts move charge from anions to cations, so they compare only between sites with like neighbours, and to about 0.03 electron. In our tests such counts followed large changes of a gradient, but not always those of about 10%.", "Where the asymmetry is near 1, Vzz's sign and axis say little.", "The remaining notes are on the crystal's structure and ground state.", "Its volume ends 9% smaller than in the measured structure from which it began. The calculation leaves out thermal and zero-point expansion."]}, "run_times": {"this_property": ["r²SCAN+rVV10 single point with electric field gradients (60 atoms, 84 k-points): 22 s on 16 vCPUs (AMD EPYC).", "r²SCAN+rVV10 single point (60 atoms, 84 k-points): 32 s on 16 vCPUs (AMD EPYC).", "Together these used 14 vCPU-minutes."]}}